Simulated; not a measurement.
{"formula": "HgZnTe2", "space_group": "P-4m2", "property": "point defect", "of": {"defect": "Li on Hg's site"}, "method": {"name": "HSE06 supercell at one k-point, with the atoms held where r²SCAN+rVV10 left them after a search in PBEsol, and corrected for its size", "program": "VASP 6.6.1, with our DFT code for the band gap and the permittivities, and pydefect 0.10.1 for the correction"}, "notes": ["Only the nearest neighbours are listed, so longer bonds may be left out.", "A shallow level's depth isn't the hybrid's own, since the model takes its mass and permittivity from the study in r²SCAN.", "The remaining notes are on the crystal's structure and ground state.", "The ground state's two gaps alone don't show whether spin–orbit coupling has inverted the bands.", "Without spin–orbit coupling, a narrow gap in r²SCAN+rVV10 of a compound of Sb, Te, Hg or Tl can be too wide as well as too narrow.", "With spin–orbit coupling a gap in r²SCAN+rVV10 is usually too narrow, unless the bands are inverted, so it needn't be nearer the real one than the gap without."], "caution": "Some of these results are doubtful; see the notes after them.", "values": {"host_band_gap_eV": 0.97, "stable_charges": [0, -1], "transition_levels": [{"charges": "0/-1", "above_valence_band_eV": 0.02, "below_conduction_band_eV": 0.95, "kind": "shallow acceptor"}]}, "structure": {"cell": {"a": 4.439, "c": 6.341}, "sites": [["Hg", "1a", 0, 0, 0], ["Zn", "1c", 0.5, 0.5, 0.5], ["Te", "2g", 0, 0.5, 0.2717]], "relaxed_in": "r²SCAN+rVV10", "starting_structure": "a calculated one from the Materials Project"}, "ground_state": {"method": "r²SCAN+rVV10", "program": "our DFT code", "energy_above_hull_meV_per_atom": 11, "magnetic_order": "none"}, "notes_on_the_results": {"notes": ["Charges from +1 to −1 were calculated, in a supercell of 48 atoms whose images lie 11.8 Å apart. There, at one mean-value k-point, away from Γ, VASP relaxed nine defect structures with PBEsol, and then, with r²SCAN+rVV10, the best at each charge that the defect held. A relaxation stops, often at its first step in the second functional, once it is predicted to gain under 4 meV more in the first or 8 meV in the second, and that gain is counted. One that runs out of steps may have up to 50 meV left. The size correction (after Kumagai and Oba) uses a static permittivity of 14.2 to 17.1 by axis. Across a direct gap of only 0.54 eV that permittivity may be too large, and so the correction too small.", "VASP then ran HSE06 on two of the defect's structures and on the perfect cell, with the atoms held. Those are the states that were stable in r²SCAN or might become so, and the hybrid hasn't tested any other charge. The valence-band top is the perfect cell's highest level, moved by r²SCAN's step from its k-point to the true top, and the gap of 1.0 eV is HSE06's by our DFT code. These values leave out spin–orbit coupling, which narrows the ground state's gap by 0.25 eV.", "As the Fermi level rises through the gap, the defect's charge goes from 0 to −1. (0/−1) is shallow: no deeper state of its hole was found, and a hydrogen-like model with a calculated band mass of 0.4 free-electron masses binds it by roughly 0.021 eV. No positive state was found to be stable in the gap.", "Counting from the valence-band top, the study from r²SCAN+rVV10's energies, in the same gap, has (0/−1) shallow, about 0.021 eV from the valence-band top by a hydrogen-like model.", "At a charge of −1, it has 4 Te at 2.70 Å, where Hg had 4 Te at 2.81 Å.", "In HSE06 some of the charge is in a band at a charge of 0, so that state is left out.", "These further numbers aren't settled. A state at a charge of 0 isn't counted, since some of the charge is in a band. If it is counted, then by HSE06's own states, at 0 and −1, (0/−1) lies 0.23 eV inside the valence band. The energy of so spread a hole depends on the cell. At its one k-point, the perfect crystal's highest filled level lies 0.41 eV below the valence-band top, and the hole gains up to 0.09 eV by exchange with itself.", "The remaining notes are on the crystal's structure and ground state.", "Another structure of this formula, one built by analogy in space group I-42d, lies 8 meV per atom below the crystal."], "on_the_method": {"known_error": "Only two deep acceptors' levels were checked, which were 0.06 and 0.13 eV deeper than measured."}}, "run_times": {"this_property": ["Our DFT code, r²SCAN single point, 2 runs (4 atoms): 7 s (72 k-points) and 8 s (294 k-points) on 4 vCPUs (AMD EPYC).", "Our DFT code, r²SCAN single point with band energies, 2 runs (4 atoms, 245 k-points): 7 s (bands at 3 k-points) and 15 s (bands at 100 k-points) on 4 vCPUs (AMD EPYC).", "Our DFT code, HSE06 single point (4 atoms, 108 k-points): 26 s on 16 vCPUs (Intel Xeon).", "Our DFT code, r²SCAN single point with band energies (4 atoms, 245 k-points, bands at 4 k-points): 8 s on 4 vCPUs (Intel Xeon).", "Our DFT code, r²SCAN DFPT Γ-point phonons, permittivity and Born charges with their ground state (4 atoms, 294 k-points, further k-points of its own for the field's response): 88 s on 16 vCPUs (Intel Xeon).", "pydefect, finite-size charge corrections, 9 runs: 2 to 4 s each on 4 vCPUs (Intel Xeon), summing to 29 s.", "Its runs, timed or not, include those on the perfect crystal, and the semilocal search for the defect's structures."]}}